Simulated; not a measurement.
{"formula": "Ba8Ag", "space_group": "I4/mmm", "property": "relaxed structure and formation energy", "method": {"name": "r²SCAN", "program": "dft", "known_error": "On alloys and other crystals with few anions or none in our tests, it missed measured formation enthalpies by 0.05 eV per atom and volumes by 1.5% on average. Its competing phases and elements may have used any of our builds. Put on one zero, their energies agreed within 0.13 meV per atom in nine of ten, but about one magnetic run in fifty ended in another state."}, "notes": ["A learned potential took the relaxation's first steps, and DFT finished it. No distortion of lower symmetry was looked for, except any that an order of spins or orbitals brings, so the crystal may be unstable against one.", "The hull is built from a list of measured and predicted phases of these elements, in the same method. Most of those were relaxed by a learned potential and then loosely by DFT, which in a few left the potential's cell as it was.", "In our tests the cohesive energies of 22 transition metals missed by 0.4 eV per atom on average, and a compound carries its elements' errors in proportion.", "The states at the Fermi level are averaged over about 0.1 eV.", "A label such as Ba1 counts that element's sites, in the structure's order.", "The formation energy is relative to bcc Ba and fcc Ag.", "Our list of phases has no other structure of this formula, so none was compared."], "caution": "Some of these results are doubtful; see the notes after them.", "structure": {"cell": {"a": 14.713, "c": 4.739}, "sites": [["Ba", "8h", 0.3571, 0.3571, 0], ["Ba", "8i", 0.335, 0, 0], ["Ag", "2a", 0, 0, 0]], "relaxed_in": "r²SCAN", "before_relaxation": {"source": "a calculated one from the Alexandria database", "space_group": "I4/mmm", "cell": {"a": 14.632, "c": 4.703}, "sites": [["Ba", "8h", 0.3546, 0.3546, 0], ["Ba", "8i", 0.3371, 0, 0], ["Ag", "2a", 0, 0, 0]]}}, "values": {"formation_energy_eV_per_atom": 0.008, "energy_above_hull_meV_per_atom": 67, "cohesive_energy_eV_per_atom": 2.12, "band_gap_eV": 0.0, "states_at_fermi_level_per_eV_per_atom": 0.75, "unenhanced_sommerfeld_coefficient_mJ_per_K2_per_mol_of_atoms": 1.76, "density_g_per_cm3": 3.91, "volume_Å3_per_atom": 56.99, "magnetic_order": "antiferromagnetic", "kind_of_order_is_decided_in_this_method": true, "net_moment_μB_per_formula_unit": 0.0, "dimensions_of_bonding": 3, "is_polar": false, "nearest_neighbours_Å": {"Ba–Ag": 3.8, "Ba–Ba": 4.17}, "neighbours": {"Ba1": "2 Ag at 3.80 Å (77° apart) and 8 Ba (2 at 4.20, 4 at 4.25 and 2 at 4.74 Å)", "Ba2": "11 Ba at 4.17 to 4.85 Å", "Ag": "8 Ba at 3.80 Å [cube]"}, "lowest_mixture_of_other_formulas": [{"formula": "Ba", "share_of_atoms": 0.778}, {"formula": "BaAg", "space_group": "Pnma", "share_of_atoms": 0.222, "formation_energy_eV_per_atom": -0.267, "structure_is_from": "the Materials Project"}], "energy_above_that_mixture_meV_per_atom": 67}, "notes_on_the_results": {"notes": ["The relaxed crystal is itself among the listed phases, one from Alexandria.", "Only some starts reach its moments, and DFT often gives such a metal moments that the real one lacks, so this one's may not be real."]}, "run_times": {"relaxation_and_ground_state": ["The learned potential PET-MAD, first guess at the structure, which DFT may not use (9 atoms): 12 s on 4 vCPUs (AMD EPYC).", "r²SCAN single point, 8 runs (9 atoms): from 11 s (80 k-points, light settings) to 2.7 min (81 k-points, spin-polarised, light settings) on 4 vCPUs (AMD EPYC), summing to 6.8 min.", "r²SCAN single point, 3 runs (18 atoms, spin-polarised, light settings): from 22 s (40 k-points) to 2.6 min (48 k-points) on 16 vCPUs (AMD EPYC), summing to 4.5 min.", "r²SCAN relaxation, 7 runs: from 10 s (9 atoms, 192 k-points, 2 steps) to 97 s (9 atoms, 192 k-points, spin-polarised, 2 steps) on 16 vCPUs, summing to 6.0 min.", "r²SCAN single point with band energies (18 atoms, 96 k-points, bands at 45 k-points, spin-polarised): 72 s on 16 vCPUs (AMD EPYC).", "Together these used 3.6 vCPU-hours."]}}